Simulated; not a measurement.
{"formula": "BaCu3V2O8(OH)2", "space_group": "C2/m", "property": "band gap", "method": {"name": "HSE06, without phonons or spin–orbit coupling", "program": "dft", "known_error": "In our tests on nine magnetic oxides of copper, HSE06's gap was always wider than the measured one, by 1.4 eV on average."}, "notes": ["Whether the gap is direct is judged in the zone of the magnetic cell, which is twice as large as the crystal's primitive cell and folds its bands.", "Excitations within a partly filled d shell can absorb light far below this gap.", "The remaining notes are on the crystal's structure and ground state.", "r²SCAN can choose the wrong magnetic order, or give one to a crystal that really has none."], "caution": "The crystal's structure or ground state is in some doubt; see the notes after the results.", "values": {"band_gap_eV": 3.48, "gap_type": "indirect", "least_direct_gap_eV": 3.6, "sizes_of_the_largest_moments_within_atomic_spheres_μB": {"Cu": 0.77}}, "structure": {"cell": {"a": 10.162, "b": 5.954, "c": 7.878, "beta": 118.54}, "sites": [["Ba", "2a", 0, 0, 0], ["Cu", "2c", 0, 0, 0.5], ["Cu", "4f", 0.25, 0.25, 0.5], ["V", "4i", 0.4212, 0, 0.2308], ["O", "4i", 0.2108, 0, 0.623], ["O", "4i", 0.2845, 0, 0.2949], ["O", "4i", 0.3402, 0, 0.9891], ["O", "8j", 0.0299, 0.255, 0.3184], ["H", "4i", 0.2631, 0, 0.7695]], "relaxed_in": "r²SCAN", "starting_structure": "a calculated one from the Materials Project"}, "ground_state": {"method": "r²SCAN", "program": "dft", "energy_above_hull_meV_per_atom": 0, "band_gap_eV": 1.01, "magnetic_order": "antiferromagnetic"}, "notes_on_the_results": {"notes": ["The remaining notes are on the crystal's structure and ground state.", "In its magnetic order, a distortion shifts atoms by up to 0.07 Å, which is averaged out in the structure that is given."]}, "run_times": {"this_property": ["HSE06 single point with band energies (36 atoms, 18 k-points, bands at 6 k-points, spin-polarised): 1.8 min on 16 vCPUs (AMD EPYC)."]}}